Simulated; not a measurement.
{"formula": "LaRhIrSb2", "space_group": "P4/nmm", "property": "magnetic ground state among collinear orders", "method": {"name": "r²SCAN", "program": "dft", "known_error": "On metals with no moment on V to Ni or in an f shell in our tests, it told rightly whether a magnet has a net moment or is an antiferromagnet in 4 of 7, gave moments to 7 of 18 that have no magnetic order, and made weak magnets' moments several times too large. Its competing phases and elements may have used any of our builds. Put on one zero, their energies agreed within 0.13 meV per atom in nine of ten, but about one magnetic run in fifty ended in another state."}, "notes": ["The moments are spins alone, and a site's is that within a sphere whose radius is about 0.4 of its atom's shortest bond.", "The values with spin–orbit coupling rest on a further run, with no atom moved and the spins started along c. All the others leave it out.", "The magnetic orders were compared without spin–orbit coupling, which is strong on Rh, and can change which is lowest."], "caution": "Some of these results are doubtful; see the notes after them.", "values": {"magnetic_order": "antiferromagnetic", "kind_of_order_is_decided_in_this_method": false, "net_moment_μB_per_formula_unit": 0.0, "site_moments_μB": {"Rh": [0.4, -0.4]}, "with_spin_orbit": {"sizes_of_spin_moments_μB": {"Rh": 0.38}}, "without_it_on_the_same_k_points": {"sizes_of_spin_moments_μB": {"Rh": 0.39}}, "list_of_orders": [{"order": "parallel spins", "energy_meV_per_magnetic_atom": 0}, {"order": "the ground state's order (spins opposed in none of the Rh–Rh pairs at 3.24 Å and all at 10.44 Å)", "energy_meV_per_magnetic_atom": 0.6}, {"order": "spins opposed in half of the Rh–Rh pairs at 3.24 Å and none at 10.44 Å (0.2 μB on Rh)", "energy_meV_per_magnetic_atom": 15.1}, {"order": "spins opposed in half of the Rh–Rh pairs at 3.24 Å and all at 10.44 Å (0.2 μB on Rh)", "energy_meV_per_magnetic_atom": 15.2}]}, "structure": {"origin_choice": 2, "cell": {"a": 4.592, "c": 10.402}, "sites": [["La", "2c", 0.25, 0.25, 0.2487], ["Rh", "2a", 0.75, 0.25, 0], ["Ir", "2c", 0.25, 0.25, 0.6201], ["Sb", "2b", 0.75, 0.25, 0.5], ["Sb", "2c", 0.25, 0.25, 0.8707]], "relaxed_in": "r²SCAN", "starting_structure": "a calculated one from the Open Quantum Materials Database"}, "ground_state": {"method": "r²SCAN", "program": "dft", "energy_above_hull_meV_per_atom": 0}, "notes_on_the_results": {"notes": ["By their coarse meshes of k-points, the list's energies can be several meV off.", "The magnetic order is undecided, since the lowest states are too close to rank with confidence. One of them has a net moment of 0.4 μB per formula unit, and the values are for another. Spins are parallel out to 10.27 Å, and opposed in all of the Rh–Rh pairs at 10.40 Å and in all at 10.90 Å. The spins form alternating (001) layers, 10.4 Å apart. DFT often gives a metal weak moments that the real one lacks, so this one's may not be real.", "This is the lowest state found from ten collinear starts. The list's distances and energies, per Rh, are from rougher runs with fewer k-points, on the structure relaxed from parallel spins. With the two compared states relaxed and with the full k-points, this state lies 1.0 meV per Rh below parallel spins. The list leaves out the state without moments, which lies at +16.1."]}}